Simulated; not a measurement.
{"formula": "Rb2Ag2BaI6", "space_group": "C2/m", "property": "Bader charges", "method": {"name": "r²SCAN+rVV10, with Bader's analysis of the density", "program": "our DFT code", "known_error": "In our tests on over 100 crystals, our DFT code's and VASP's mean charges of an element differed by 0.01 e in the median, and by about 0.3 e at most, in perchlorates, where our DFT code's match a calculation with all the electrons."}, "notes": ["A Bader charge is not an oxidation state: in a salt it's usually smaller, and in an alloy it also counts how the atoms share the space.", "Our own script averages the atoms' charges, and gives any maximum of the density on a bond between two like atoms of a non-metal or metalloid to those atoms.", "The values leave out spin–orbit coupling.", "The remaining notes are on the crystal's structure and ground state.", "r²SCAN+rVV10 puts Cu's and Ag's filled d levels too high, so such a compound's gap is typically 1 to 2 eV too narrow, and can close."], "structure": {"cell": {"a": 15.392, "b": 8.683, "c": 8.591, "beta": 118.89}, "sites": [["Rb", "4i", 0.242, 0, 0.6977], ["Ag", "4i", 0.4466, 0, 0.3101], ["Ba", "2a", 0, 0, 0], ["I", "4i", 0.2447, 0, 0.12], ["I", "8j", 0.0721, 0.2555, 0.341]], "relaxed_in": "r²SCAN+rVV10", "starting_structure": "a calculated one from the Alexandria database"}, "values": {"mean_charges_e": {"Rb": 0.85, "Ag": 0.33, "Ba": 1.5, "I": -0.64}, "mean_basin_volumes_Å3": {"Rb": 32.1, "Ag": 24.8, "Ba": 29.6, "I": 56.4}}, "ground_state": {"method": "r²SCAN+rVV10", "program": "our DFT code", "energy_above_hull_meV_per_atom": 97, "magnetic_order": "none"}, "notes_on_the_results": {"notes": ["The basins leave out 4% of the cell, where the density is under 0.001 electrons per bohr³."]}, "run_times": {"this_property": ["Our DFT code, r²SCAN+rVV10 single point with Bader charges (11 atoms, 96 k-points): 26 s on 16 vCPUs (Intel Xeon)."]}}